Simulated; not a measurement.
{"formula": "Sn3Ge", "space_group": "P-4m2", "property": "plasma frequency and Fermi velocity", "method": {"name": "r²SCAN", "program": "The DFT code and BoltzTraP2 26.3.1", "known_error": "In our tests on 28 metals, its plasma frequencies missed the measured ones by 13% in the median and were mostly too high, most of all in the magnets Fe and FeSn, at 1.7 and 2.6 times the measured."}, "notes": ["BoltzTraP2 interpolated the bands from 990 irreducible k-points. The sums over the Fermi surface are at 300 K, without spin–orbit coupling. The plasma frequency is Drude's, unscreened. All electrons are taken to have one mean free path λ, which isn't calculated. Correlations that make electrons heavier are left out.", "The remaining notes are on the crystal's structure and ground state.", "r²SCAN puts grey tin, the reference for Sn, about 0.1 eV per atom too far below white tin, the metal (against the real difference in Mehl et al., arXiv:2010.07168). So a metal's formation energy can be about 0.1 eV too high for each Sn atom, as our fit to measured intermetallics also finds, with a wide scatter. That changes its energy above the hull only where elemental Sn is a competing phase."], "caution": "Some of these results are doubtful; see the notes after them.", "structure": {"cell": {"a": 4.486, "c": 6.37}, "sites": [["Sn", "1a", 0, 0, 0], ["Sn", "2g", 0, 0.5, 0.266], ["Ge", "1c", 0.5, 0.5, 0.5]], "relaxed_in": "r²SCAN", "starting_structure": "an ordered model of a disordered alloy, made by putting other elements into a structure from the Materials Project or the Crystallography Open Database and relaxing it with the learned potential PET-OMat"}, "values": {"plasma_frequency_eV": 0.86, "rms_fermi_velocity_1e5_m_per_s": 4.47, "resistivity_times_mean_free_path_1e-16_ohm_m2": 331, "lowest_plasma_frequency_eV": 0.83, "highest_plasma_frequency_eV": 0.88, "resistivity_times_mean_free_path_along_best_axis_1e-16_ohm_m2": 326, "resistivity_times_mean_free_path_along_worst_axis_1e-16_ohm_m2": 334}, "ground_state": {"method": "r²SCAN", "program": "dft", "energy_above_hull_meV_per_atom": 40, "magnetic_order": "none"}, "notes_on_the_results": {"notes": ["The plasma frequency is 0.88 eV in the ab plane and 0.83 along c, with a root mean square of 0.86.", "The resistivity times λ is 334 × 10⁻¹⁶ Ω m² in the ab plane and 326 along c, with a harmonic mean of 331.", "In this method it has few carriers, whose number rests on a slight overlap of the bands, so these figures are only rough."]}, "run_times": {"this_property": ["r²SCAN single point with band energies, 6 runs (4 atoms, 360 k-points): from 9 s (bands at 72 k-points) to 21 s (bands at 320 k-points) on 4 vCPUs (AMD EPYC), summing to 97 s.", "r²SCAN single point with band energies (4 atoms, 360 k-points, bands at 990 k-points): 15 s on 16 vCPUs (AMD EPYC).", "BoltzTraP2, band interpolation and Boltzmann transport, 4 runs (4 atoms): from 4 s (4 bands, 72 irreducible k-points) to 7 s (4 bands, 990 irreducible k-points) on 4 vCPUs, summing to 21 s.", "Together these used 12 vCPU-minutes."]}}